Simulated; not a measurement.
{"formula": "Nb4ZnSnC2", "space_group": "P-6m2", "property": "Bader charges", "method": {"name": "r²SCAN, with Bader's analysis of the density", "program": "our DFT code", "known_error": "In our tests on over 100 crystals, our DFT code's and VASP's mean charges of an element differed by 0.01 e in the median, and by about 0.3 e at most, in perchlorates, where our DFT code's match a calculation with all the electrons."}, "notes": ["Sites are numbered by element in the order of the structure's list, and are given only where an element's atoms differ by 0.05 e or more.", "A Bader charge is not an oxidation state: in a salt it's usually smaller, and in an alloy it also counts how the atoms share the space.", "Our own script averages the atoms' charges, and gives any maximum of the density on a bond between two like atoms of a non-metal or metalloid to those atoms.", "Electrons between the atoms, as in an electride, count as an atom's unless the density has a maximum there.", "The values leave out spin–orbit coupling."], "structure": {"cell": {"a": 3.196, "c": 13.741}, "sites": [["Nb", "2g", 0, 0, 0.3302], ["Nb", "2h", "1/3", "2/3", 0.159], ["Zn", "1a", 0, 0, 0], ["Sn", "1d", "1/3", "2/3", 0.5], ["C", "2i", "2/3", "1/3", 0.2424]], "relaxed_in": "r²SCAN", "starting_structure": "a calculated one from the Open Quantum Materials Database"}, "values": {"mean_charges_e": {"Nb": 1.27, "Zn": -0.65, "Sn": -0.66, "C": -1.89}, "charges_of_unlike_sites_e": {"Nb1": 1.25, "Nb2": 1.3}, "mean_basin_volumes_Å3": {"Nb": 14.0, "Zn": 19.4, "Sn": 23.4, "C": 11.4}}, "ground_state": {"method": "r²SCAN", "program": "our DFT code", "energy_above_hull_meV_per_atom": 57, "magnetic_order": "none"}, "run_times": {"this_property": ["Our DFT code, r²SCAN single point with Bader charges (8 atoms, 1,024 k-points): 29 s on 4 vCPUs (AMD EPYC)."]}}